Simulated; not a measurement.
{"formula": "TlSbP2S6", "space_group": "P2_1", "property": "point defect", "of": {"defect": "P vacancy", "site": ["P", "2a", 0.1939, 0.2917, 0.3259]}, "method": {"name": "HSE06 supercell at one k-point, with the atoms held where r²SCAN+rVV10 left them after a search in PBEsol, and corrected for its size", "program": "VASP 6.6.1, with our DFT code for the band gap and the permittivities, and pydefect 0.10.1 for the correction"}, "notes": ["Charges from +1 to −3 were calculated, in a supercell of 60 atoms whose images lie 10.1 Å apart. There, at one mean-value k-point, away from Γ, VASP relaxed 43 defect structures with PBEsol, and then, with r²SCAN+rVV10, the best at each charge that the defect held. A relaxation stops, often at its first step in the second functional, once it is predicted to gain under 4 meV more in the first or 8 meV in the second, and that gain is counted. One that runs out of steps may have up to 50 meV left. The size correction (after Kumagai and Oba) uses a static permittivity of 13 to 24 by axis. Of two sites it is on the one that is lowest at a charge of −3, by 0.66 eV in PBEsol. Its other charges were started only there, and on another site its levels may differ.", "At the higher charges, the vacancy's holes can bond the anions around it in many ways. So further starting structures brought those anions together, or moved one towards the empty site. The most promising new structures, if any, were also relaxed in r²SCAN+rVV10, and count where it finds them clearly lower. A still lower one isn't ruled out.", "In such a compound of Tl, HSE06's gap may be too wide as well as too narrow, and the levels' depths err with it.", "The remaining notes are on the crystal's structure and ground state.", "The gap in r²SCAN+rVV10 is typically 20 to 30% too narrow, by our tests."], "caution": "Some of these results are doubtful; see the notes after them.", "values": {"host_band_gap_eV": 2.63, "stable_charges": null, "transition_levels": [{"charges": "+1/-1", "above_valence_band_eV": null, "below_conduction_band_eV": null}, {"charges": "-1/-3", "above_valence_band_eV": 1.66, "below_conduction_band_eV": 0.97}]}, "structure": {"cell": {"a": 6.592, "b": 7.667, "c": 9.597, "beta": 91.13}, "sites": [["Tl", "2a", 0.1898, 0, 0.006], ["Sb", "2a", 0.3159, 0.7119, 0.4834], ["P", "2a", 0.1939, 0.2917, 0.3259], ["P", "2a", 0.3002, 0.5106, 0.1916], ["S", "2a", 0.0707, 0.7062, 0.7529], ["S", "2a", 0.0897, 0.6964, 0.2291], ["S", "2a", 0.1683, 0.4069, 0.5206], ["S", "2a", 0.3309, 0.4247, 0.0003], ["S", "2a", 0.4123, 0.1014, 0.3245], ["S", "2a", 0.441, 0.0863, 0.6991]], "relaxed_in": "r²SCAN+rVV10", "starting_structure": "a calculated one from the Materials Project"}, "ground_state": {"method": "r²SCAN+rVV10", "program": "our DFT code", "energy_above_hull_meV_per_atom": 0, "magnetic_order": "none"}, "notes_on_the_results": {"notes": ["From another starting structure this defect rearranged the whole cell, so a lower form exists, its energies are upper limits, and its levels may be wrong.", "VASP then ran HSE06 on five of the defect's structures and on the perfect cell, with the atoms held. Those are the states that were stable in r²SCAN or might become so, and the hybrid hasn't tested any other charge. The valence-band top is the perfect cell's highest level, moved by r²SCAN's step from its k-point to the true top, and the gap of 2.6 eV is HSE06's by our DFT code. These values leave out spin–orbit coupling, which narrows the ground state's gap by 0.06 eV.", "As the Fermi level rises through the gap, the defect's charge seems to go from +1 to −1, then −3. (+1/−1) isn't settled: at a charge of 0, its hole might trap itself in so polar a crystal, and no distortion that would trap it was calculated. Whatever that state's energy, the charges +1 and −1 cross 1.10 eV above the valence-band top and 1.54 eV below the conduction-band bottom, so the acceptor level is at least that deep. The charge of +1 may not be stable at all, since the state at a charge of 0 may lie lower. (−1/−3) lies 1.66 eV above the valence-band top and 0.97 eV below the conduction-band bottom. It takes more than one electron at once (negative U), and there the charge −2 lies 0.71 eV higher.", "Counting from the valence-band top, the study from r²SCAN+rVV10's energies, in the same gap, has (+1/−1) unsettled at 1.08 eV; (−1/−3) at 1.53 eV.", "At a charge of −3, its 3 nearest S (at first 2.00 to 2.08 Å away) move by up to 0.5 Å outwards and 0.5 Å inwards, and its nearest P (at first 2.24 Å away) moves about 0.3 Å inwards, and 9 atoms have between them formed 1 P–S bond of 2.01 Å and 4 S–Sb bonds of 2.50 to 2.90 Å. At a charge of −1, one S atom nearby moves 1.5 Å towards the site, and then has 1 S at 2.04 Å and 1 P at 2.16 Å, and 5 atoms have between them formed 1 S–S bond of 2.04 Å, 1 P–S bond of 2.16 Å and 1 S–Sb bond of 2.48 Å. At a charge of +1, one S atom nearby moves 1.9 Å, into the empty site, and then has 2 S at 2.02 to 2.07 Å and 1 P at 2.34 Å.", "No charge more positive than +1 was calculated, though one was stable low in the gap for most such vacancies that we took further, so a level may be missing. At a charge of +1 it has in effect become S on P's site beside a vacancy of S. No barrier to that change was calculated, so a plain vacancy may persist, with other levels. Only the nearest neighbours are listed, so longer bonds may be left out.", "The remark that a lower form exists rests on a run at a charge of −4, beyond the charges that were calculated here. So a further charge may be stable, but that doesn't show a lower form at any of these."], "on_the_method": {"known_error": "This sort of defect wasn't checked systematically, but donors' levels deeper than 0.1 eV were 0.3 eV from measured ones on average, and anion vacancies' 0.5 eV."}}, "run_times": {"this_property": ["Our DFT code, r²SCAN single point (20 atoms, 24 k-points): 18 s on 4 vCPUs (AMD EPYC).", "Our DFT code, r²SCAN single point (20 atoms, 80 k-points): 13 s on 16 vCPUs (AMD EPYC).", "Our DFT code, r²SCAN single point with band energies, 3 runs (20 atoms, 24 k-points): from 12 s (bands at 20 k-points) to 23 s (bands at 74 k-points) on 16 vCPUs (AMD EPYC), summing to 51 s.", "Our DFT code, HSE06 single point with band energies (20 atoms, 24 k-points, bands at 3 k-points): 1.8 min on 32 vCPUs (Intel Xeon).", "Our DFT code, r²SCAN single point with band energies (20 atoms, 36 k-points, bands at 4 k-points): 36 s on 4 vCPUs (Intel Xeon).", "Our DFT code, r²SCAN DFPT Γ-point phonons, permittivity and Born charges with their ground state (20 atoms, 36 k-points, further k-points of its own for the field's response): 67 s on 16 vCPUs (AMD EPYC).", "pydefect, finite-size charge corrections, 72 runs: 1 to 4 s each on 4 vCPUs, summing to 2.4 min.", "Its runs, timed or not, include those on the perfect crystal, and the semilocal search for the defect's structures."]}}